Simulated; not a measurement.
{"material": "Nb2PdS6", "space_group": "C2/m (12)", "method": "Plane-wave PAW DFT in our DFT code, on a perfect, fully ordered crystal, which may really be disordered, or stable only at another pressure or temperature. The main method, r²SCAN, relaxed it at 0 K within its space group, and searched its primitive cell for a lower electronic or magnetic state. Its Fermi surface is in r²SCAN, PBEsol, LAK (the meta-GGA of Lebeda, Aschebrock and Kümmel), HSE06 and r²SCAN with spin–orbit coupling, all from that structure and any moments, with no further search. Spin–orbit coupling is left out unless it's named. The interpolated bands were cut into sheets at a row of energies, for a thermal mean at 295 K, and Chambers's formula was summed over the electrons' semiclassical orbits on them, without magnetic breakdown. Except in any section on phonons, the scattering isn't calculated. Every state is assumed to have either the same mean free path λ or the same relaxation time, whose size then cancels from the weak-field Hall coefficient. The Hall tensors for assumed scattering in r²SCAN, PBEsol, LAK and r²SCAN with spin–orbit coupling, at 295 and 0 K, and any bands' parts of them, come instead from further runs, in which our own code summed the weak-field limit of Chambers's formula over the sheets' triangles, with no orbits. Those sheets were cut at the usual accuracy. In PBEsol that sum took a denser row of energies, since its terms change sharply with energy.", "definitions": "The Hall tensor R is that of E = (R B) × J, and is negative for electrons. Its mean is a third of its trace. The Hall density is 1/|eR|, from that mean, and counts the carriers only for a single round pocket. ρλ is the resistivity times an equal path, and its mean is that of the mean conductivity. The Hall mobility is the size of the mean R over the mean resistivity, so in an anisotropic metal it mixes directions. It's left out where the anisotropy is extreme, or puts it above the mobility for every choice of axes. The ballistic conductance is per area of the named plane. x lies along a, y in the plane of a and b, and z at right angles to both.", "tests": "Our tests, as shares of a Hall tensor's largest component (or of 0.5e-10 m³/C, if that is more), for assumed scattering: in the main method, finer meshes and sheets moved about 4,000 metals' tensors at 0 K by a median 0.3%, about one in 100 by over 10%, and the worst by 56%. Our own sum over the triangles stands in for the orbits where the usual sheets failed, where ρλ differs over tenfold between directions, or where the tensors at 0 and 295 K lie very far apart. In PBEsol, VASP with BoltzTraP2 repeated 131 cells of up to 8 atoms within a median 2.5% for equal paths and 5% for equal times, though a tenth were over about 20% off, and the worst 73%. The finer settings moved the mean transverse magnetoresistance at 100 T nm by a median 0.3% of itself and up to 20%, where it's over 0.001%. HSE06's k-mesh is twice as coarse as the others', and neither it nor the phonons' meshes were tested.", "lab_check": "Our Hall coefficients missed their lab check, which was fixed beforehand for equal paths. In 15 nonmagnetic compounds at room temperature, two of them silicides and none an aluminide, the main method's differed from the measured ones by a median 59%, with one sign wrong, and 5 of 14 elements' signs were wrong too. For equal times the compounds' differed by 57%, with no sign wrong. With the phonons' own scattering they differed by 39%, with no sign wrong, in the 14 that gave a value. Most of the measurements are of films or were read off figures, and three doubtful ones were left out. Other studies of three of our worst misses, which we looked for only afterwards, differ from those used by up to tenfold and lie nearer to ours, so these figures may overstate our errors up to twofold.", "doubts": ["Dispersion may matter to its structure, and was left out, so any weakly bound layers or chains may lie too far apart.", "Some of these results are doubtful; see the notes after them."], "with_the_phonons'_scattering": "Its phonons weren't calculated, so its stability is unchecked too.", "Hall_coefficient_at_295_K_for_assumed_scattering_1e-10_m3_C": {"r²SCAN": {"equal_mean_free_paths": {"xx": 5.39, "xz": -23.3, "yy": 64.0, "zx": -16.0, "zz": -137.0, "mean": -22.6}, "equal_relaxation_times": {"xx": 47.8, "xz": -9.16, "yy": 61.2, "zx": -16.1, "zz": -5.77, "mean": 34.4}}, "PBEsol": {"equal_mean_free_paths": {"xx": 17.3, "xz": -6.5, "yy": -6.87, "zx": -15.7, "zz": -19.1, "mean": -2.91}, "equal_relaxation_times": {"xx": 15.4, "xz": -2.92, "yy": 22.7, "zx": -10.2, "zz": -0.445, "mean": 12.6}}, "LAK": {"equal_mean_free_paths": {"xx": 24.3, "xz": 2.32, "yy": 329.0, "zx": -84.9, "zz": 85.5, "mean": 146.0}, "equal_relaxation_times": {"xx": 197.0, "xz": -4.14, "yy": 359.0, "zx": -107.0, "zz": 221.0, "mean": 259.0}}, "r²SCAN with spin–orbit coupling": {"equal_mean_free_paths": {"xx": 5.96, "xz": -22.8, "yy": 66.2, "zx": -14.9, "zz": -134.0, "mean": -20.5}, "equal_relaxation_times": {"xx": 47.2, "xz": -8.76, "yy": 63.0, "zx": -15.1, "zz": -4.08, "mean": 35.4}}}, "no_result": {"HSE06": "It has a gap, or at least no Fermi surface that could be resolved at 0 K."}, "its_mean_for_equal_paths": {"sign": "The methods disagree on its sign.", "range_across_methods_1e-10_m3_C": 169.0, "as_percent_of_their_mean_size": 350.0, "equal_times_give_the_opposite_sign_in": ["r²SCAN", "PBEsol", "r²SCAN with spin–orbit coupling"]}, "from_that_mean": {"LAK": {"sign": "as of holes", "Hall_density_1e22_per_cm3": 0.0427, "Hall_density_per_atom": 0.00874}}, "by_band_in_r²SCAN_for_equal_paths": {"about": "The bands near the Fermi level, upwards in energy, but for those with next to no part. Two that a screw axis sticks together on a face of the zone count as one.", "bands": [{"percent_of_the_conductivity": 44.7, "part_of_the_mean_Hall_coefficient_1e-10_m3_C": 26.6}, {"percent_of_the_conductivity": 55.3, "part_of_the_mean_Hall_coefficient_1e-10_m3_C": -49.2}]}, "magnetoresistance": {"about": "The rise of the resistivity in a field, in % and to no finer than 0.001, for equal paths. It depends only on the field times the path. A mean is over fields and currents along x, y and z. These values have no lab check.", "transverse_mean": {"r²SCAN": {"100 T nm": 2.4, "1000 T nm": 56.0}, "PBEsol": {"100 T nm": 1.7, "1000 T nm": 40.0}, "LAK": {"100 T nm": 3.7, "1000 T nm": 97.0}, "r²SCAN with spin–orbit coupling": {"100 T nm": 2.3, "1000 T nm": 55.0}}, "longitudinal_mean": {"r²SCAN": {"100 T nm": 2.9, "1000 T nm": 50.0}, "PBEsol": {"100 T nm": 2.3, "1000 T nm": 40.0}, "LAK": {"100 T nm": 2.4, "1000 T nm": 25.0}, "r²SCAN with spin–orbit coupling": {"100 T nm": 2.9, "1000 T nm": 49.0}}, "in_r²SCAN_at_100_T_nm": {"field along x": {"current along x": 7.0, "current along y": 2.8, "current along z": 5.6}, "field along y": {"current along x": 1.2, "current along y": 0.055, "current along z": 0.53}, "field along z": {"current along x": 3.8, "current along y": 0.3, "current along z": 1.7}}}, "Fermi_surface": {"r²SCAN": {"rho_lambda_1e-16_ohm_m2": {"xx": 4710.0, "xz": -737.0, "yy": 31.2, "zx": -737.0, "zz": 298.0, "mean": 79.3}, "mean_speed_1e5_m_s": 3.77, "ballistic_conductance_1e15_S_m2": {"(001)": 0.0576, "(100)": 0.0351, "(010)": 0.172, "(110)": 0.165, "(101)": 0.0551, "(011)": 0.162, "(111)": 0.151}}, "PBEsol": {"rho_lambda_1e-16_ohm_m2": {"xx": 6520.0, "xz": -1020.0, "yy": 20.6, "zx": -1020.0, "zz": 333.0, "mean": 54.8}, "mean_speed_1e5_m_s": 4.91, "ballistic_conductance_1e15_S_m2": {"(001)": 0.075, "(100)": 0.0456, "(010)": 0.257, "(110)": 0.246, "(101)": 0.0719, "(011)": 0.241, "(111)": 0.224}}, "LAK": {"rho_lambda_1e-16_ohm_m2": {"xx": 7650.0, "xz": -1170.0, "yy": 97.7, "zx": -1170.0, "zz": 632.0, "mean": 238.0}, "mean_speed_1e5_m_s": 2.56, "ballistic_conductance_1e15_S_m2": {"(001)": 0.0208, "(100)": 0.0128, "(010)": 0.0555, "(110)": 0.0533, "(101)": 0.0199, "(011)": 0.0526, "(111)": 0.0491}}, "r²SCAN with spin–orbit coupling": {"rho_lambda_1e-16_ohm_m2": {"xx": 4710.0, "xz": -737.0, "yy": 31.1, "zx": -737.0, "zz": 298.0, "mean": 78.9}, "mean_speed_1e5_m_s": 3.77, "ballistic_conductance_1e15_S_m2": {"(001)": 0.0579, "(100)": 0.0352, "(010)": 0.172, "(110)": 0.165, "(101)": 0.0553, "(011)": 0.163, "(111)": 0.151}}}, "at_0_K": {"Hall_coefficient_1e-10_m3_C": {"r²SCAN": {"equal_mean_free_paths": {"xx": -1.34, "xz": -22.2, "yy": 85.4, "zx": -8.48, "zz": -142.0, "mean": -19.4}, "equal_relaxation_times": {"xx": 40.6, "xz": -9.82, "yy": 55.9, "zx": -10.5, "zz": -19.6, "mean": 25.6}}, "PBEsol": {"equal_mean_free_paths": {"xx": 31.1, "xz": -2.08, "yy": 28.4, "zx": -5.43, "zz": 19.7, "mean": 26.4}, "equal_relaxation_times": {"xx": 18.8, "xz": -2.63, "yy": 32.9, "zx": -5.63, "zz": 3.51, "mean": 18.4}}, "LAK": {"equal_mean_free_paths": {"xx": -682.0, "xz": 150.0, "yy": 469.0, "zx": 188.0, "zz": 267.0, "mean": 18.2}, "equal_relaxation_times": {"xx": 186.0, "xz": 53.8, "yy": 849.0, "zx": -438.0, "zz": 824.0, "mean": 620.0}}, "HSE06": "It has a gap, or at least no Fermi surface that could be resolved at 0 K.", "r²SCAN with spin–orbit coupling": {"equal_mean_free_paths": {"xx": -0.808, "xz": -21.9, "yy": 85.4, "zx": -8.15, "zz": -140.0, "mean": -18.3}, "equal_relaxation_times": {"xx": 40.0, "xz": -9.51, "yy": 56.5, "zx": -10.0, "zz": -18.3, "mean": 26.0}}}, "largest_change_of_a_component_with_finer_meshes_and_sheets_in_r²SCAN": {"equal_mean_free_paths": {"1e-10_m3_C": 0.34, "percent_of_the_largest_component": 0.2}, "equal_relaxation_times": {"1e-10_m3_C": 0.44, "percent_of_the_largest_component": 0.8}}}, "copper_calculated_likewise": {"Hall_coefficient_at_295_K_1e-10_m3_C": {"with_the_phonons'_scattering": {"r²SCAN": -0.399, "PBEsol": -0.389, "RPBE": -0.477}, "equal_mean_free_paths": {"r²SCAN": -0.357, "PBEsol": -0.358, "LAK": -0.35, "HSE06": -0.375}, "equal_relaxation_times": {"r²SCAN": -0.452, "PBEsol": -0.453, "LAK": -0.444, "HSE06": -0.472}}, "transverse_magnetoresistance_at_100_T_nm_percent": {"r²SCAN": 0.027, "PBEsol": 0.027, "LAK": 0.027, "HSE06": 0.028}}, "structure_in_r²SCAN": {"conventional_cell": {"lengths_A": [12.3964, 3.2932, 10.1826], "angles_deg": [90.0, 117.55, 90.0]}, "primitive_vectors_A": [[6.1982, -1.6466, 0.0], [6.1982, 1.6466, 0.0], [-4.7091, 0.0, 9.0282]], "fractional_sites": [["Pd", 0.0, 0.0, 0.0], ["Nb", 0.3168, 0.3168, 0.7071], ["Nb", 0.6832, 0.6832, 0.2929], ["S", 0.0155, 0.0155, 0.2382], ["S", 0.9845, 0.9845, 0.7618], ["S", 0.2123, 0.2123, 0.129], ["S", 0.7877, 0.7877, 0.871], ["S", 0.3357, 0.3357, 0.4611], ["S", 0.6643, 0.6643, 0.5389]]}, "notes_on_the_results": {"doubts": ["In LAK its Fermi surface is small, so a slight shift of its bands or slight doping could change these values greatly.", "It has a gap, or nearly one, in HSE06, so it may be no metal. A hybrid's coarse mesh can open a false gap.", "The mean Hall coefficient's sign depends on the scattering: r²SCAN's for equal paths is the opposite of that for equal times, and so may be wrong.", "In r²SCAN its ρλ differs 150-fold between directions, so a polycrystal's Hall coefficient can lie far from this mean.", "In r²SCAN, PBEsol, LAK and r²SCAN with spin–orbit coupling it conducts so poorly in some direction that the Hall components with the current or the Hall voltage along it, and so their mean, may be numerically unsure."]}, "run_times": ["r²SCAN relaxation of the crystal, with a search for lower electronic states, in our DFT code (9 atoms): 239 s on 32 vCPUs (AMD EPYC).", "r²SCAN Fermi sheets at 295 K, with their orbits in a magnetic field, in our DFT code (9 atoms): 73 s on 16 vCPUs (AMD EPYC).", "r²SCAN Fermi sheets at 0 K, with their orbits in a magnetic field, in our DFT code, 2 runs (9 atoms): 45 to 306 s each on 16 vCPUs (Intel Xeon).", "PBEsol Fermi sheets at 295 K, with their orbits in a magnetic field, in our DFT code (9 atoms): 51 s on 16 vCPUs (AMD EPYC).", "PBEsol Fermi sheets at 0 K, with their orbits in a magnetic field, in our DFT code (9 atoms): 64 s on 16 vCPUs (Intel Xeon).", "LAK Fermi sheets at 295 K, with their orbits in a magnetic field, in our DFT code (9 atoms): 71 s on 16 vCPUs (Intel Xeon).", "LAK Fermi sheets at 0 K, with their orbits in a magnetic field, in our DFT code (9 atoms): 105 s on 16 vCPUs (Intel Xeon).", "HSE06 Fermi sheets at 295 K, with their orbits in a magnetic field, in our DFT code (9 atoms): 156 s on 16 vCPUs (AMD EPYC).", "HSE06 Fermi sheets at 0 K, with their orbits in a magnetic field, in our DFT code (9 atoms): 391 s on 16 vCPUs (Intel Xeon).", "r²SCAN with spin–orbit coupling Fermi sheets at 295 K, with their orbits in a magnetic field, in our DFT code (9 atoms): 326 s on 16 vCPUs (Intel Xeon).", "r²SCAN with spin–orbit coupling Fermi sheets at 0 K, with their orbits in a magnetic field, in our DFT code (9 atoms): 217 s on 16 vCPUs (Intel Xeon).", "r²SCAN Fermi sheets at 295 K, for the sum over their triangles, in our DFT code (9 atoms): 108 s on 16 vCPUs (AMD EPYC).", "PBEsol Fermi sheets at 295 K, for the sum over their triangles, in our DFT code, 2 runs (9 atoms): 79 to 241 s each on 16 vCPUs (AMD EPYC, Intel Xeon).", "LAK Fermi sheets at 295 K, for the sum over their triangles, in our DFT code (9 atoms): 290 s on 16 vCPUs (Intel Xeon).", "r²SCAN with spin–orbit coupling Fermi sheets at 295 K, for the sum over their triangles, in our DFT code (9 atoms): 1,400 s on 16 vCPUs (Intel Xeon).", "r²SCAN Fermi sheets at 0 K, for the sum over their triangles, in our DFT code (9 atoms): 75 s on 16 vCPUs (AMD EPYC)."]}